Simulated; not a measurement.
{"formula": "Cu2RhSn", "space_group": "P4/mmm", "property": "electric field gradients and quadrupole couplings", "method": {"name": "r²SCAN", "program": "dft", "known_error": "In our tests on 74 crystals, 83 quadrupole couplings of various elements lay typically 10% from the measured ones, and within 25% four times in five, though small ones can be far off."}, "notes": ["The gradients are for atoms at rest. Vzz is the tensor's principal value of largest size. A coupling is the size of eQVzz/h, for the isotope's tabulated quadrupole moment Q (Stone, IAEA, INDC(NDS)-0833, 2021).", "Spin–orbit coupling is left out, which can move the gradients at and beside Sn. In our tests it moved some heavy elements' by next to nothing, and Bi's in Bi₂Se₃ by over half."], "caution": "Some of these results are doubtful; see the notes after them.", "structure": {"cell": {"a": 3.82, "c": 3.906}, "sites": [["Cu", "2e", 0, 0.5, 0.5], ["Rh", "1a", 0, 0, 0], ["Sn", "1c", 0.5, 0.5, 0]], "relaxed_in": "r²SCAN", "starting_structure": "a calculated one from the Alexandria database"}, "values": {"sites": {"Cu": {"Vzz_1e21_V_per_m2": -4.5, "asymmetry": 0.58, "Vzz_axis": "at right angles to c", "isotope": "63Cu", "quadrupole_coupling_size_MHz": 23.9, "highest_NQR_line_MHz": 12.6}, "Rh": {"Vzz_1e21_V_per_m2": -6.02, "asymmetry": 0.0}, "Sn": {"Vzz_1e21_V_per_m2": 8.85, "asymmetry": 0.0}}}, "ground_state": {"method": "r²SCAN", "program": "dft", "energy_above_hull_meV_per_atom": 98, "magnetic_order": "none"}, "notes_on_the_results": {"notes": ["By Löwdin's projections, Cu's d orbitals hold 9.75 electrons, and dxy + dx²−y² − (dxz + dyz)/2 − dz² is −0.03, with z along the axis of Vzz. These counts move charge from anions to cations, so they compare only between sites with like neighbours, and to about 0.03 electron. A positive imbalance makes Vzz more positive, but uneven p orbitals, which aren't counted, often outweigh it.", "At Rh and Sn, a coarser mesh of k-points may change the gradient by up to a quarter, or by 0.04 × 10²¹ V/m² where it is small."]}, "run_times": {"this_property": ["r²SCAN single point with electric field gradients (4 atoms, 17,640 k-points): 26 s on 16 vCPUs (Intel Xeon).", "r²SCAN single point with electric field gradients (4 atoms, 6,750 k-points): 29 s on 4 vCPUs (Intel Xeon).", "r²SCAN single point (4 atoms, 3,456 k-points): 47 s on 4 vCPUs (Intel Xeon).", "Together these used 12 vCPU-minutes."]}}